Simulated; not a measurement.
{"formula": "Ce3Zn11", "space_group": "Immm", "property": "a calculation that gave no result", "of": {"calculation": "small strains"}, "method": {"name": "small strains, for the crystal as relaxed in r²SCAN", "program": "The DFT code for the ground state"}, "notes": ["The remaining notes are on the crystal's structure and ground state.", "r²SCAN leaves the 4f electron of trivalent Ce at the Fermi level, which can make an insulator a metal. A partly filled 4f shell has several states in r²SCAN, and a calculation can end in one that is up to 0.1 eV per atom above the lowest.", "r²SCAN can give a metal moments that are too large, or that the real one lacks, and can choose the wrong order."], "caution": "The crystal's structure or ground state is in some doubt; see the notes after the results.", "structure": {"cell": {"a": 4.462, "b": 8.748, "c": 13.257}, "sites": [["Ce", "2a", 0, 0, 0], ["Ce", "4i", 0, 0, 0.2955], ["Zn", "2d", 0.5, 0, 0.5], ["Zn", "4h", 0, 0.1817, 0.5], ["Zn", "8l", 0, 0.2848, 0.1405], ["Zn", "8l", 0, 0.3575, 0.3428]], "relaxed_in": "r²SCAN", "starting_structure": "a calculated one from the Materials Project"}, "ground_state": {"method": "r²SCAN", "program": "dft", "energy_above_hull_meV_per_atom": 7, "magnetic_order": "ferromagnetic", "kind_of_order_is_decided_in_this_method": false}, "notes_on_the_results": {"notes": ["A strained cell's electrons did not reach self-consistency.", "The remaining notes are on the crystal's structure and ground state.", "The magnetic order is undecided, since the states that were compared may fill their orbitals differently."]}, "run_times": {"this_calculation": ["r²SCAN relaxation in a fixed cell for the elastic constants, with its SCF unconverged, 7 runs (14 atoms, 12×12×12 k-mesh, spin-polarised): 19 to 49 min each on 16 vCPUs (AMD EPYC), summing to 3.6 h.", "r²SCAN relaxation in a fixed cell for the elastic constants, 3 runs (14 atoms, 12×12×12 k-mesh, spin-polarised, 5 steps): 43 to 91 min each on 16 vCPUs, summing to 3.0 h.", "Together these used 106 vCPU-hours."]}}